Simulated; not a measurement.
{"formula": "CaRh2PdB", "space_group": "P4/mmm", "property": "plasma frequency and Fermi velocity", "method": {"name": "r²SCAN", "program": "The DFT code and BoltzTraP2 26.3.1", "known_error": "In our tests on 28 metals, its plasma frequencies missed the measured ones by 13% in the median and were mostly too high, most of all in the magnets Fe and FeSn, at 1.7 and 2.6 times the measured."}, "notes": ["BoltzTraP2 interpolated the bands from 252 irreducible k-points. The sums over the Fermi surface are at 300 K, without spin–orbit coupling. The plasma frequency is Drude's, unscreened. All electrons are taken to have one mean free path λ, which isn't calculated. Correlations that make electrons heavier are left out.", "These are the figures of the magnetic order that is given, and can change much with that order."], "caution": "The crystal's structure or ground state is in some doubt; see the notes after the results.", "structure": {"cell": {"a": 4.177, "c": 4.245}, "sites": [["Ca", "1a", 0, 0, 0], ["Rh", "2e", 0, 0.5, 0.5], ["Pd", "1c", 0.5, 0.5, 0], ["B", "1d", 0.5, 0.5, 0.5]], "relaxed_in": "r²SCAN", "starting_structure": "a calculated one from the Alexandria database"}, "values": {"plasma_frequency_eV": 3.71, "rms_fermi_velocity_1e5_m_per_s": 3.45, "resistivity_times_mean_free_path_1e-16_ohm_m2": 14.2, "lowest_plasma_frequency_eV": 3.55, "highest_plasma_frequency_eV": 3.79, "resistivity_times_mean_free_path_along_best_axis_1e-16_ohm_m2": 13.2, "resistivity_times_mean_free_path_along_worst_axis_1e-16_ohm_m2": 16.5, "spin_polarisation_of_current_percent": -17}, "ground_state": {"method": "r²SCAN", "program": "dft", "energy_above_hull_meV_per_atom": 98, "magnetic_order": "ferromagnetic", "kind_of_order_is_decided_in_this_method": false}, "notes_on_the_results": {"notes": ["The plasma frequency is 3.79 eV in the ab plane and 3.55 along c, with a root mean square of 3.71.", "The resistivity times λ is 13.2 × 10⁻¹⁶ Ω m² in the ab plane and 16.5 along c, with a harmonic mean of 14.2.", "The mean plasma frequency is 2.40 eV for the majority spin and 2.84 eV for the minority spin, which add in squares. In these sums the two spins have 0.15 and 0.51 states per eV and atom, with root-mean-square velocities of 4.72 and 2.99 × 10⁵ m/s. With one relaxation time, the current's spin polarisation is 17%, in favour of the minority spin.", "The remaining notes are on the crystal's structure and ground state.", "The magnetic order is undecided, since the lowest states are too close to rank with confidence. DFT often gives a metal weak moments that the real one lacks, so this one's may not be real."]}, "run_times": {"this_property": ["r²SCAN single point with band energies (5 atoms, 1,152 k-points, bands at 105 k-points, spin-polarised): 27 s on 4 vCPUs (AMD EPYC).", "r²SCAN single point with band energies, 2 runs (5 atoms, 1,152 k-points, spin-polarised): 10 s (bands at 252 k-points) and 16 s (bands at 320 k-points) on 16 vCPUs (AMD EPYC).", "BoltzTraP2, band interpolation and Boltzmann transport, 2 runs (5 atoms, 10 bands): 9 s (105 irreducible k-points) and 10 s (252 irreducible k-points) on 4 vCPUs (AMD EPYC).", "Together these used 10 vCPU-minutes."]}}